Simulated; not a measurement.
{"formula": "URuGa5", "space_group": "P4/mmm", "property": "Mössbauer parameters", "of": {"nucleus": "99Ru"}, "method": {"name": "r²SCAN", "program": "dft", "known_error": "In our tests its isomer shifts missed 11 measured ones by 0.06 mm/s on average, of a range of 1.9."}, "notes": ["The parameters are for atoms at rest. Velocities are for the γ ray of 89.4 keV. The coupling is eQVzz, for the excited level's tabulated quadrupole moment Q of +231 mb (Stone, IAEA, INDC(NDS)-0833, 2021).", "The hyperfine field rests on the calculated magnetic order, leaves out its orbital and dipolar parts, which can be as large, and isn't given as a value. In our tests on two oxides, with parallel spins, it was 0.9 and 2.9 times the measured one.", "The isomer shift is against Ru metal, from the density at the nucleus by a straight line that is fitted to the measured shifts of 11 sites. Four of those are complex ions, which we calculated in salts of our own choice. We haven't compared this nucleus's calculated couplings with measured ones.", "Spin–orbit coupling is left out, which can move the gradients at and beside U. In our tests it moved some heavy elements' by next to nothing, and Bi's in Bi₂Se₃ by over half.", "The gradients are those of the magnetic state, whose order, uneven filling of the orbitals or slight distortion can give a site a gradient or an asymmetry that the structure's symmetry forbids.", "The remaining notes are on the crystal's structure and ground state.", "A partly filled 5f shell has several states in r²SCAN, and a calculation can end in one that is up to 0.1 eV per atom above the lowest, with another gap and another ranking of the magnetic orders. In our tests, r²SCAN's volumes for metals with moments on uranium ran from 4% too small to 7% too large.", "DFT can miss strong correlation in the 5f bands of uranium, so the real states at the Fermi level may be quite different.", "r²SCAN can give a metal moments that are too large, or that the real one lacks, and can choose the wrong order."], "caution": "The crystal's structure or ground state is in some doubt; see the notes after the results.", "structure": {"cell": {"a": 4.315, "c": 6.794}, "sites": [["U", "1a", 0, 0, 0], ["Ru", "1b", 0, 0, 0.5], ["Ga", "1c", 0.5, 0.5, 0], ["Ga", "4i", 0, 0.5, 0.3043]], "relaxed_in": "r²SCAN", "starting_structure": "a calculated one from the Materials Project"}, "values": {"sites": {"Ru": {"isomer_shift_mm_per_s": -0.32, "quadrupole_coupling_mm_per_s": -0.23, "Vzz_1e21_V_per_m2": -2.92, "asymmetry": 0, "Vzz_axis": "along c", "contact_hyperfine_field_T": null}}}, "ground_state": {"method": "r²SCAN", "program": "dft", "energy_above_hull_meV_per_atom": 0, "magnetic_order": "antiferromagnetic"}, "notes_on_the_results": {"notes": ["At Ru the calculation gives a contact hyperfine field of size 2.1 T.", "By Löwdin's projections, Ru's d orbitals hold 7.52 electrons, and dxy + dx²−y² − (dxz + dyz)/2 − dz² is +0.07, with z along the axis of Vzz. These counts move charge from anions to cations, so they compare only between sites with like neighbours, and to about 0.03 electron. A positive imbalance makes Vzz more positive, but uneven p orbitals, which aren't counted, often outweigh it.", "The remaining notes are on the crystal's structure and ground state.", "The ground state's moments on uranium are the spins alone, without the orbital moments that spin–orbit coupling brings. The real moments on uranium, and their order, may be quite different, and in many such metals they vanish."]}, "run_times": {"this_property": ["r²SCAN single point with electric field gradients, 2 runs (14 atoms, spin-polarised): 50 s (320 k-points) and 96 s (768 k-points) on 16 vCPUs (AMD EPYC).", "r²SCAN single point (14 atoms, 320 k-points, spin-polarised): 54 s on 16 vCPUs (AMD EPYC).", "Together these used 53 vCPU-minutes."]}}